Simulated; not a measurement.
{"property": "capture of carriers at a defect's level", "host": "silicon", "formula": "Si", "space_group": "Fd-3m", "defect": "Au on a site of Si next to an interstitial Na", "symbol": "Au_Si–Na_i", "level": "(0/-1)", "series": ["Capture at the levels of Au_Si–Na_i in silicon", "Capture at the (0/-1) level of Au_Si in silicon, alone and with a neighbouring defect", "Capture at the (0/-1) level of Na_i in silicon, alone and with a neighbouring defect"], "method": "Every value is calculated by DFT, and not measured, in our plane-wave PAW DFT code. Each is under its method's name: the screened hybrid HSE06; DD-r²SCAN, which is r²SCAN with a share of 1/ε∞ = 0.089 of unscreened exact exchange; the middle-range hybrid HISS; or plain r²SCAN, whose gap is too narrow. The cell has 216 sites, on r²SCAN's lattice, with a shifted 2×2×2 k-mesh and smooth cutoffs centred on 330 eV (HSE06 and HISS) and 420 eV (DD-r²SCAN and r²SCAN). Each charge's start came from a search of many sites, shapes and spins in r²SCAN and HSE06, on an earlier build. HSE06 relaxed those starts. To find two states that a downhill path joins, one charge's structure is then given the other charge and relaxed. Each method relaxed both states at those spins, and followed each along the line through the minima, with closed shells kept unpolarised. Lower electronic states were searched for at both minima's structures, and not at the other points. The points take a looser SCF tolerance than the default, which moved a test's energy by under 0.2 meV. Where the carrier leaves its orbital on the defect, the difference of the two curves is extended as a straight line. Levels have Kumagai and Oba's correction (Phys. Rev. B 89, 195205), and count from that method's own band edges. Cross-sections follow Alkauskas, Yan and Van de Walle (Phys. Rev. B 90, 075202), on each method's anharmonic curves. All take HSE06's electron–phonon coupling with the bands within 26 meV of the edge, uncorrected for the cell's charge, and a point charge's Sommerfeld factor at HSE06's harmonic mean mass. That analysis is by our own code. There is no spin–orbit coupling, dispersion term, vibrational entropy or narrowing of the gap by vibrations.", "lab_check": {"result": "This kind missed most of the marks that were set before it was compared with measurements. Only its levels passed. The figures are HSE06's, mostly for Si, Ge and GaN, and no gate oxide or silicon nitride was checked.", "levels": "Passed in HSE06 and DD-r²SCAN, and missed in the other two. 55 of 57 were found, and missed by 0.13 eV on average (10% of the gap), and by up to 0.67. DD-r²SCAN's missed by 0.13, HISS's by 0.18 and r²SCAN's by 0.28. Differences within a host missed by 0.14 eV, which is 90% of their mean size, though those over 0.2 eV had the right sign in 93% of pairs. The only three in oxides (Ga₂O₃ and ZnO) were all about 0.4 eV too shallow (34 to 71% of their depth). HSE06's gaps of GaN and AlN are 8% too narrow, and the other hybrids' 5 to 16% too wide. Oxides' gaps may be further off.", "relaxation_energies": "Missed. 20 were too large by 0.17 eV on average (53% of the measured mean), as an offset and not a factor, and the other hybrids' were larger still. In GaN about 0.07 eV of that comes from how the measured ones are defined. Changes within a host were good to 28%, and those over 0.1 eV had the right sign in 96% of pairs. Ten phonon energies were 37% too low, largely as they leave out the ions beyond the cell.", "light": "Missed. All 16 energies were too low, by 0.45 eV on average (17%; DD-r²SCAN's missed by 12% and HISS's by 11%) and by up to 1.3 in ZnO, though changes over 0.2 eV within a host all had the right sign. Ten widths in GaN were within 11% on average, but their order was unreliable.", "cross_sections": "Missed badly. 30 of 44 got a value. The 16 that release under three times their relaxation energy were off by a median factor of 10, and by up to 10⁵. The other 14 were off by a median factor of about 6,000, and by up to 10¹⁰ or more, nearly all too low, as were all 7 at attractive centres.", "barriers": "Missed. The cross-sections' own had a value for only 11, which missed by 0.02 eV on average, or as much as their size. Of the 16 classical barriers on the curves, 8 were under 0.1 eV, and the rest were 0.12 to 2.3 eV. So a high barrier or a small cross-section here doesn't show that the real capture is slow."}, "known_error": "A random sample, of 69 levels of 25 defects, was repeated in HSE06 in a cell about twice as large, at one k-point. In gaps over 2 eV the levels moved by 0.3% of the gap on average, the relaxation energies by 1.5% of their mean and the barriers by 5% of theirs. In narrower gaps those were 1.3%, 7% and 27%, the last mostly in a few cases. Cross-sections typically moved under twofold, but at worst by over 10⁵ (in Ge). By the later, fuller set of those repeats, about one in nine distances between the minima, and one in seven Huang–Rhys factors, moved by 10% or more. Searching 26 crossings in all coordinates changed their barriers by about 20% of their mean, and lowered 5 by over 0.1 eV. In a small cell, VASP's HSE06 repeated 172 sums of the two relaxation energies to 0.3% of their mean in the wider gaps, and to 0.5% in the narrower. In one more it ended in another electronic state, and was 55% higher. A barrier that rests on an extended curve is rough. Searching 61 defects again, with three times the random moves, found a lower state at 7 of their 183 stable charges (4%).", "definitions": "Q is the mass-weighted distance along the straight line from the higher charge's minimum (x = 0) to the lower's (x = 1). A charge's relaxation energy is its energy at the other's structure above its own minimum. Its phonon energy is from the cell's curvature along Q about that minimum, and its Huang–Rhys factor counts the phonons in its relaxation. A barrier on the curves is the least classical energy at which the two states meet, with the carrier at its band's edge. Tunnelling or a crossing off the line can make a real activation energy far lower, and a repulsive centre's field adds to it. Marcus's is (released − λ)²/4λ, for the mean relaxation energy λ, where the two are within twofold. A capture is inverted if it releases more than the final charge's relaxation energy. Light's energies are vertical ones, between the level and that band's edge. They're given where they lie in the gap and both charges keep the carrier on the defect, and don't show that it glows. A width is at half height, for a Gaussian. It takes one vibration along the line for all those in the cell, and so is narrower than they would give wherever soft and stiff ones both take part. A cross-section is for direct capture by many phonons alone, into one final structure, and is the coefficient over √(3kT/m), with the density-of-states mass. It leaves out capture through excited or hydrogen-like states, other vibrations, Auger capture and light, so a real one can be far larger. The carrier is taken to be in its band, though many oxides trap holes by themselves. A host's atom between the sites, with an empty site beside it, has sometimes just swung aside by about 1 Å, with its bonds whole. A small v is a vacancy.", "notes_with_values_in_HSE06_unless_they_name_another_method": ["Some of these results are doubtful; see the notes after them."], "band_gap_eV": {"HSE06": 1.14, "DD-r²SCAN": 1.15, "HISS": 1.42, "r²SCAN": 0.77}, "level_above_valence_band_eV": {"HSE06": 0.73, "DD-r²SCAN": 0.69, "HISS": 0.84, "r²SCAN": 0.54}, "distance_between_the_minima_u½Å": {"HSE06": 3.17, "DD-r²SCAN": 3.0, "HISS": 3.15, "r²SCAN": 2.65}, "longest_move_of_an_atom_Å": {"HSE06": 0.21, "DD-r²SCAN": 0.2, "HISS": 0.21, "r²SCAN": 0.14}, "states": [{"charge": 0, "net_spin_μB": 0, "structure_in_HSE06": "One Na lies between the sites, with 9 Si at 2.50 to 2.81 Å and 1 Au at 2.57 Å. One Au lies on a 4-fold site of Si, with 4 Si at 2.35 to 2.50 Å and 1 Na at 2.57 Å. Those two atoms are 2.57 Å apart.", "relaxation_energy_eV": {"HSE06": 0.2, "DD-r²SCAN": 0.19, "HISS": 0.22, "r²SCAN": 0.1}, "phonon_energy_meV": {"HSE06": 17, "DD-r²SCAN": 17, "HISS": 18, "r²SCAN": 15}, "Huang_Rhys_factor": {"HSE06": 12.0, "DD-r²SCAN": 11.0, "HISS": 12.0, "r²SCAN": 6.7}}, {"charge": -1, "net_spin_μB": 1, "structure_in_HSE06": "One Na lies between the sites, with 9 Si at 2.52 to 2.78 Å and 1 Au at 2.57 Å. One Au lies on a 4-fold site of Si, with 4 Si at 2.33 to 2.50 Å and 1 Na at 2.57 Å. Those two atoms are 2.57 Å apart.", "relaxation_energy_eV": {"HSE06": 0.11, "DD-r²SCAN": 0.11, "HISS": 0.14, "r²SCAN": 0.08}, "phonon_energy_meV": {"HSE06": 13, "DD-r²SCAN": 14, "HISS": 15, "r²SCAN": 11}, "Huang_Rhys_factor": {"HSE06": 8.4, "DD-r²SCAN": 7.9, "HISS": 9.7, "r²SCAN": 7.4}}], "electron_capture": {"reaction": "Au_Si–Na_i(0) + e⁻ → Au_Si–Na_i(-1)", "centre": "neutral", "energy_released_eV": {"HSE06": 0.41, "DD-r²SCAN": 0.46, "HISS": 0.58, "r²SCAN": 0.23}, "barrier_on_the_curves_eV": {"HSE06": 0.38, "DD-r²SCAN": 0.53, "HISS": 0.75, "r²SCAN": 0.09}, "Marcus's_barrier_eV": {"HSE06": 0.11, "DD-r²SCAN": 0.15, "HISS": 0.22, "r²SCAN": 0.05}, "emitted_light_eV": {"HSE06": 0.3, "DD-r²SCAN": 0.34, "HISS": 0.43, "r²SCAN": 0.15}, "its_width_at_0_K_eV": {"HSE06": 0.08, "DD-r²SCAN": 0.08, "HISS": 0.09, "r²SCAN": 0.07}, "absorbed_light_that_frees_the_carrier_eV": {"HSE06": 0.61, "DD-r²SCAN": 0.65, "HISS": 0.79, "r²SCAN": 0.33}, "doubts_on_the_cross_section": "In HSE06 the capture releases over three times its relaxation energy, where one vibration gives far too little, and other routes usually take over.", "direct_multiphonon_cross_section_at_300_K_cm²": {"HSE06": 1.6e-19, "DD-r²SCAN": 9.5e-21, "HISS": 1.4e-22, "r²SCAN": 1.1e-16}, "its_range_among_the_hybrids_in_decades": 3.1, "in_HSE06": {"coupling_eV_per_u½Å": 0.008, "coupling_taken_at": "Au_Si–Na_i(0)", "Sommerfeld_factor_at_300_K": 1.0, "coefficient_at_300_K_cm³_per_s": 3.4e-12, "cross_section_cm²": {"150 K": 3.6e-21, "450 K": 1.5e-18}, "its_activation_energy_near_300_K_eV": 0.15}}, "hole_capture": {"reaction": "Au_Si–Na_i(-1) + h⁺ → Au_Si–Na_i(0)", "centre": "attractive", "energy_released_eV": {"HSE06": 0.73, "DD-r²SCAN": 0.69, "HISS": 0.84, "r²SCAN": 0.54}, "barrier_on_the_curves_eV": {"HSE06": "not found, as the level stops moving", "DD-r²SCAN": "not found, as the level stops moving", "HISS": "not found, as the level stops moving", "r²SCAN": "not found, as the level stops moving"}, "Marcus's_barrier_eV": {"HSE06": 0.52, "DD-r²SCAN": 0.48, "HISS": 0.61, "r²SCAN": 0.56}, "emitted_light_eV": {"HSE06": 0.53, "DD-r²SCAN": 0.5, "HISS": 0.63, "r²SCAN": 0.44}, "absorbed_light_that_frees_the_carrier_eV": {"HSE06": 0.84, "DD-r²SCAN": 0.8, "HISS": 0.99, "r²SCAN": 0.63}, "no_cross_section": "The curves give none."}, "agreement_between_methods": {"the_level_lies": {"in the gap's upper half": "HSE06, DD-r²SCAN, HISS and r²SCAN"}, "the_electron's_capture_is": {"inverted": "HSE06, DD-r²SCAN, HISS and r²SCAN"}, "the_hole's_capture_is": {"inverted": "HSE06, DD-r²SCAN, HISS and r²SCAN"}, "range_of_λ_among_the_hybrids_as_percent_of_its_mean": 18}, "atoms_in_HSE06": {"orbital_that_takes_the_carrier": "By Löwdin's projections at x = 0.5 and one k-point, which can make like atoms differ, it has 17% on Si6 (mostly p), 12% on Au1 (mostly d), 11% on Si2 (mostly p), 11% on Si1 (mostly p) and 6% on Si5 (mostly p), and 9% on the half of the atoms that is furthest from the defect.", "bonds_and_near_distances_that_change_most_Å_from_0_to_-1": ["Si5–Na1 2.812 → 2.755", "Si5–Si4 2.450 → 2.397", "Si10–Na1 2.790 → 2.739", "Si5–Au1 2.503 → 2.453", "Si12–Si5 2.365 → 2.318", "Si1–Si11 2.355 → 2.311"], "columns": "atom | place at x = 0, in Å from the defect's middle | move to x = 1, in Å | moments at x = 0 and 1, in μB", "nearest_atoms": ["Au1 | -0.79 -0.71 0.71 | 0.06 0.03 0.09 | 0.00 0.20", "Na1 | 0.79 0.71 -0.71 | -0.01 0.03 0.01 | 0.00 0.01", "Si1 | -1.90 -2.18 2.18 | -0.10 0.01 -0.10 | 0.00 0.03", "Si2 | -1.92 0.83 -0.82 | -0.05 -0.12 0.04 | 0.00 0.04", "Si3 | 2.19 -0.77 -2.16 | 0.02 0.03 0.01 | 0.00 0.03", "Si4 | 2.19 2.16 0.76 | 0.06 0.02 0.00 | 0.00 0.00", "Si5 | 0.67 0.78 2.09 | 0.19 -0.07 -0.05 | 0.00 0.04", "Si6 | 0.67 -2.10 -0.78 | 0.09 0.06 0.09 | 0.00 0.22", "Si7 | -0.62 2.22 -2.22 | -0.07 -0.05 0.04 | 0.00 0.00", "Si8 | 3.53 0.70 -0.70 | 0.02 0.02 0.00 | 0.00 0.00", "Si9 | 0.80 0.72 -3.50 | -0.02 0.01 0.02 | 0.00 0.00", "Si10 | 0.80 3.50 -0.72 | -0.01 -0.02 0.00 | 0.00 0.00", "Si11 | -3.25 -3.39 0.68 | -0.09 -0.03 0.00 | 0.00 0.00", "Si12 | 2.09 -0.62 3.35 | 0.10 0.01 0.05 | 0.00 0.00"]}, "curves_in_HSE06": {"columns": "x | Q in u½Å | the cell's energy in eV above its own minimum, of Au_Si–Na_i(0) | of Au_Si–Na_i(-1). Brackets mark a point that the curve leaves out, as one charge's electrons are changing their state there or before it, and a dash one that wasn't obtained.", "points": ["-2.55 | -8.10 | 2.594 | (3.237)", "-1.88 | -5.98 | 1.401 | 1.996", "-1.26 | -3.99 | 0.611 | 1.089", "-0.66 | -2.09 | 0.163 | 0.481", "0.00 | 0.00 | 0.000 | 0.113", "0.25 | 0.79 | 0.020 | 0.052", "0.50 | 1.59 | 0.076 | 0.025", "0.75 | 2.38 | 0.151 | 0.010", "1.00 | 3.17 | (0.200) | 0.000", "2.09 | 6.64 | (0.428) | 0.362", "2.39 | 7.59 | (0.627) | 0.602", "3.09 | 9.81 | (1.329) | 1.398", "3.83 | 12.16 | (2.426) | 2.592"]}, "host_crystal": {"primitive_cell_Å": ["0.0000 2.7221 -2.7221", "-2.7221 -2.7221 0.0000", "0.0000 2.7221 2.7221"], "supercell_matrix": [[-3, -6, -3], [-3, 0, 3], [-3, 0, -3]], "nearest_image_Å": 16.3, "means_over_directions_in_HSE06": {"optical_permittivity": 11.22, "static_permittivity": 11.2}, "masses_of_one_band_and_valley_in_HSE06": {"electron": {"density_of_states": 0.32, "harmonic_mean": 0.26}, "hole": {"density_of_states": 0.57, "harmonic_mean": 0.22}}}, "notes_on_the_results": {"notes_with_values_in_HSE06_unless_they_name_another_method": ["This Au_Si–Na_i(0) lies 0.06 eV above the lowest that was found at that charge. The level between the two charges' lowest states is at 0.78 eV from the valence band's edge.", "In the search for starts Au_Si–Na_i(0) had another spin within 0.1 eV, so its spin is undecided.", "In r²SCAN the search's lowest Au_Si–Na_i(0) had a net spin of 2 μB, but that method's values here are at HSE06's spin.", "At the other charge's structure Au_Si–Na_i(0) has a lower electronic state than the one whose values are given: by 0.13 eV in HSE06 (net spin 2 μB), 0.16 eV in DD-r²SCAN (net spin 2 μB), 0.20 eV in HISS (net spin 2 μB) and 0.06 eV in r²SCAN (net spin 2 μB).", "When the lowest Au_Si–Na_i(0) was given an electron, it relaxed to a state 0.10 eV above the lowest Au_Si–Na_i(-1).", "In HSE06, DD-r²SCAN, HISS and r²SCAN the level stops moving along the line before it reaches the valence band. An excited state, which an extended curve may follow, or other motions could still take it there, so this doesn't show that holes are captured slowly.", "In HSE06, DD-r²SCAN, HISS and r²SCAN the carrier changes its orbital on the defect between the minima. The curves keep to one orbital, so barriers beyond that change are less sure."]}, "run_times": ["HSE06 relaxation and search for lower electronic states in our DFT code, 4 runs (217 atoms): 32 to 81 s each on one H100.", "HSE06 in our DFT code: both charges' relaxations, the points of both curves, and the searches for lower electronic states (217 atoms): 570 s on one H100.", "HSE06 relaxation of the perfect supercell, and band edges in the primitive cell, in our DFT code (216 atoms): 14 s on one H100.", "HSE06 electron–phonon couplings with the band edges in our DFT code (217 atoms): 104 s on one H100.", "DD-r²SCAN in our DFT code: both charges' relaxations, the points of both curves, and the searches for lower electronic states (217 atoms): 825 s on one H100.", "DD-r²SCAN relaxation of the perfect supercell, and band edges in the primitive cell, in our DFT code (216 atoms): 18 s on one H100.", "HISS in our DFT code: both charges' relaxations, the points of both curves, and the searches for lower electronic states (217 atoms): 527 s on one H100.", "HISS relaxation of the perfect supercell, and band edges in the primitive cell, in our DFT code (216 atoms): 37 s on one H200.", "r²SCAN in our DFT code: both charges' relaxations, the points of both curves, and the searches for lower electronic states (217 atoms): 5,730 s on 32 vCPUs (AMD EPYC 9755).", "r²SCAN relaxation of the perfect supercell, and band edges in the primitive cell, in our DFT code (216 atoms): 38 s on 32 vCPUs (AMD EPYC)."]}